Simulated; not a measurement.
{"formula": "Sr3Mn2TaO9", "space_group": "P-3m1", "property": "lattice thermal conductivity", "of": {"temperature_K": 300}, "method": {"name": "harmonic phonons by finite displacements in r²SCAN+U", "program": "Our DFT code for the forces and phonopy 4.13 for the interpolation, with our own scripts for the force constants and sums", "known_error": "In our tests of r²SCAN, 11 of 136 crystals with a measured structure had an imaginary mode, and in 7 crystals whose lowest mode was at 20i to 73i cm⁻¹, VASP's lay within 9 cm⁻¹ of it."}, "notes": ["Its magnetic state has less symmetry than its space group, as has any distortion that comes with it, which can split modes, and where it makes two kinds of one named point, the softer is listed.", "The values leave out spin–orbit coupling.", "The remaining notes are on the crystal's structure and ground state.", "In our tests on oxides, the gap in r²SCAN with a U missed measured ones by 0.5 eV on average, and was about as often too wide as too narrow.", "r²SCAN+U can choose the wrong magnetic order, or give one to a crystal that really has none."], "caution": "Some of these results are doubtful; see the notes after them.", "values": {"conductivity_W_per_m_K": null}, "structure": {"cell": {"a": 5.527, "c": 6.793}, "sites": [["Sr", "1a", 0, 0, 0], ["Sr", "2d", "1/3", "2/3", 0.3197], ["Mn", "2d", "1/3", "2/3", 0.8409], ["Ta", "1b", 0, 0, 0.5], ["O", "3e", 0.5, 0, 0], ["O", "6i", 0.1676, 0.8324, 0.6683]], "relaxed_in": "r²SCAN+U (U = 1.7 eV on Mn)", "starting_structure": "a calculated one from the Alexandria database"}, "ground_state": {"method": "r²SCAN+U", "program": "our DFT code", "energy_above_hull_meV_per_atom": 0, "magnetic_order": "antiferromagnetic"}, "notes_on_the_results": {"notes": ["No conductivity was calculated, since the Boltzmann equation needs every phonon to be real.", "There are imaginary modes at 5 of the 6 wavevectors that were calculated. The lowest calculated mode is 258i cm⁻¹ at Γ. It has 99% of its kinetic energy on O. O moves furthest. So the crystal, as calculated, would distort at 0 K.", "The remaining notes are on the crystal's structure and ground state.", "In its magnetic order, a distortion strains the crystal by up to 2.6% and shifts atoms by up to 0.06 Å, which is averaged out in the structure that is given."]}, "run_times": {"this_property": ["Our DFT code, r²SCAN+U single point, 130 runs (spin-polarised): from 32 s (30 atoms, 144 k-points) to 2.1 min (60 atoms, 72 k-points) on 16 vCPUs (AMD EPYC), summing to 2.9 h.", "Our DFT code, PBEsol+U single point (30 atoms, 32 k-points, spin-polarised): 21 s on 4 vCPUs (AMD EPYC).", "Our DFT code, PBEsol+U single point, 2 runs (30 atoms, spin-polarised): 18 s (120 k-points) and 20 s (128 k-points) on 16 vCPUs (AMD EPYC).", "Our DFT code, PBEsol+U relaxation (30 atoms, 60 k-points, spin-polarised, 8 steps): 37 s on 16 vCPUs (AMD EPYC).", "Our DFT code, PBEsol+U single point with band energies, 3 runs (30 atoms, 120 k-points, spin-polarised): from 24 s (bands at 10 k-points) to 55 s (bands at 135 k-points) on 16 vCPUs (AMD EPYC), summing to 2.0 min.", "Our DFT code, PBEsol+U DFPT permittivity and Born charges with their ground state (30 atoms, 72 k-points, 480-point k-mesh for the density and further k-points of its own for the field's response, spin-polarised): 6.6 min on 32 vCPUs (Intel Xeon).", "phonopy, phonon spectrum and thermal properties from given force constants (15 atoms): 8 s on 4 vCPUs (AMD EPYC).", "phonopy, phonon density of states from given force constants (15 atoms): 4 s on 4 vCPUs (AMD EPYC).", "Together these used 50 vCPU-hours."]}}